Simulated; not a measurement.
{"formula": "Cd2ZrF8", "space_group": "I-42m", "property": "spin–orbit splittings at the band edges", "method": {"name": "r²SCAN with spin–orbit coupling", "program": "dft", "known_error": "In our tests on 11 semiconductors with no atom heavier than tellurium, r²SCAN's split-off energies were typically 5% under the measured ones (in Carrier and Wei, arXiv:cond-mat/0403409), while its gaps are usually too narrow, and its spin splittings have had only one test against measurement (Sakano et al., arXiv:1205.3005)."}, "notes": ["The bands, and so the gap, were made self-consistent with spin–orbit coupling, with no atom moved.", "Coordinates of k are in the reciprocal axes of the conventional cell.", "The remaining notes are on the crystal's structure and ground state.", "The gap of a halide in r²SCAN is typically 25 to 35% too narrow, by our tests."], "structure": {"cell": {"a": 5.142, "c": 11.168}, "sites": [["Cd", "4e", 0, 0, 0.326], ["Zr", "2a", 0, 0, 0], ["F", "8i", 0.18, 0.18, 0.1637], ["F", "8i", 0.2364, 0.2364, 0.444]], "relaxed_in": "r²SCAN", "starting_structure": "a calculated one, made by putting other elements into a structure from the Materials Project or the Crystallography Open Database and relaxing it with the learned potential PET-OMat"}, "values": {"r²SCAN_gap_without_the_coupling_eV": 5.44, "r²SCAN_gap_with_the_coupling_eV": 5.43, "valence_top_at": "near k = (0.47, 0.01, 0.56)", "conduction_bottom_at": "Γ", "valence_spin_splitting_meV": 2, "valence_spin_splitting_coefficient_α_eV_Å": "under 0.05", "conduction_spin_splitting_meV": 0, "conduction_spin_splitting_coefficient_α_eV_Å": "under 0.05"}, "ground_state": {"method": "r²SCAN", "program": "dft", "energy_above_hull_meV_per_atom": 15, "magnetic_order": "none"}, "notes_on_the_results": {"notes": ["Without the coupling, neither edge is a threefold level that lies clear of the other bands, so no split-off energy is given.", "Spins at the valence edge: the band's two branches lie 1.8 meV apart. The edge lies 0.050 Å⁻¹ from the zone-boundary point k = (0.5, 0, 0.5), where time reversal makes them meet, and under 1 meV higher than the band there. Near that point they have no splitting that is linear in k, or one with a coefficient under 0.05 eV Å. The fit gives about 0.030, which is too small to be resolved here.", "Spins at the conduction edge: the band's two branches lie within 1 meV of each other. Near Γ they have no splitting that is linear in k, or one with a coefficient under 0.05 eV Å."]}, "run_times": {"this_property": ["r²SCAN+SOC single point with band energies (11 atoms, 75 k-points, with a search for the band edges over many further k-points): 24 s on 16 vCPUs (Intel Xeon)."]}}